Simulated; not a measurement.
{"formula": "CaMgSi2O6", "space_group": "C2/c", "property": "the electronic and static permittivities, Born charges and optical vibrations at Γ", "method": {"name": "the dielectric response, starting from the crystal as relaxed in PBE", "program": "our DFT code", "run_in": "PBE", "as_run": ["Our DFT code calculated the response to a field and the vibrations at Γ by perturbation theory in PBE, for the relaxed crystal."], "by_quantity": ["birefringence: PBE, of the electrons alone, at long wavelengths; in size", "refractive index: PBE, of the electrons alone, at long wavelengths"], "in_general": "Perturbation theory gives the electronic permittivity and, except in most magnets, the Born charges. Where it can't take the ground state's functional, another stands in. Harmonic vibrations give the ions' part. Against measurements, r²SCAN's electronic permittivity was typically 5% off (HSE06's 2%), at worst 31% high or 66% low, and the top frequency 3%. Across 120 crystals, r²SCAN's static permittivity was typically 4% off below 20, and 21% above. Our DFT code gives the electrons' response and force constants. A repeat uses VASP. Our own scripts take slopes where runs give only forces or Berry phases, impose symmetry and sum rules, find the modes, and apply Gonze and Lee's formulas."}, "notes": ["Our DFT code calculated the response to a field and the vibrations at Γ by perturbation theory in PBE, for the relaxed crystal."], "values": {"electronic_permittivity": 3.0, "static_permittivity": 8.8, "refractive_index": 1.732, "birefringence": 0.041, "lowest_optical_vibration_at_Γ_in_cm⁻¹": 105, "highest_vibration_at_Γ_without_the_longitudinal_shift_in_cm⁻¹": 1024, "highest_vibration_at_Γ_with_the_longitudinal_shift_in_cm⁻¹": 1086}, "structure": {"cell": {"a": 9.888, "b": 9.025, "c": 5.329, "beta": 106.43}, "sites": [["Ca", "4e", 0, 0.2009, 0.25], ["Mg", "4e", 0, 0.5927, 0.25], ["Si", "8f", 0.2138, 0.0932, 0.7671], ["O", "8f", 0.1155, 0.4119, 0.1428], ["O", "8f", 0.1372, 0.249, 0.679], ["O", "8f", 0.1501, 0.0156, -0.0018]], "relaxed_in": "PBE", "starting_structure": "a measured one from the Crystallography Open Database"}, "notes_on_the_results": {"notes": ["Electronic permittivity ε∞, with the ions held: 2.98 along b, and from 2.94 to 3.08 in the plane of a and c, with a mean of 3.00. Well below the gap and above the vibrations, the mean gives a refractive index of 1.732, and the birefringence is 0.041.", "Born charges in e, as means over directions: Ca +2.46, Mg +2.18, Si +3.15, O1 −1.79 (principal values −2.25, −1.61 and −1.53), O2 −1.78 (principal values −2.24, −1.75 and −1.36), O3 −1.89 (principal values −2.86, −1.44 and −1.36).", "Static permittivity, with the ions free and the cell held: 8.20 along b, and from 8.01 to 10.3 in the plane of a and c, with a mean of 8.84. Of the 5.84 that the ions add to the mean, 1.19 comes from the vibration at 128 cm⁻¹ (kinetic energy 63% Ca and 25% O), 0.89 from that at 426 cm⁻¹ (62% O and 28% Si) and 0.73 from that at 203 cm⁻¹ (48% O and 36% Ca). The polar vibrations' mean frequency, weighted by what each adds and taken over inverse squares, is 219 cm⁻¹.", "Optical vibrations at Γ, without the longitudinal shift, run from 105 to 1024 cm⁻¹, and number 57. The lowest one's kinetic energy is 81% Ca, and the highest one's 57% O and 43% Si. With the field that a long polar wave brings, the highest frequency in any direction is 1086 cm⁻¹."]}, "run_times": {"this_calculation": ["Our DFT code, PBE DFPT Γ-point phonons, permittivity and Born charges with their ground state (20 atoms, 45 k-points, 96-point k-mesh for the field's response in a reduced basis): 2.2 min on 16 vCPUs (Intel Xeon)."]}}